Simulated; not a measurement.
{"formula": "VAl14", "space_group": "P4_2/mnm", "property": "optical response and colour of a metal", "method": {"name": "r²SCAN", "program": "dft", "known_error": "In our tests on 21 metals, its reflectance near 633 nm missed the measured one by 4 percentage points in the median, but by 19 to 28 in copper, TiN and AuAl₂, and in an earlier test by 38 in VN."}, "notes": ["The spectrum is that of independent particles, without local fields or spin–orbit coupling. The free electrons' damping isn't calculated, but taken as 0.1 eV. The transitions between bands are smeared by 0.1 eV, and their lifetimes, which would smooth peaks and dips, are left out.", "A reflectance is a flat surface's at normal incidence, and the colour is that of its mirror reflection in daylight. They and ε are means over polarisations. The film is free-standing and has that mean ε, and the sunlight is AM1.5G. The sphere is far smaller than the wavelength, and a value for a range is a mean over photon energy.", "The lowest plasmon is taken as the first energy at which ε₁ rises through zero with an ε₂ under 2, or under 5 if that zero is sharp. The strongest peak of energy loss can lie far higher. Over 8 eV ε₁ often grazes zero, so the plasmon can be many eV wide, and another zero could have counted. Its energy hasn't been tested against measurement."], "structure": {"cell": {"a": 9.592, "c": 5.17}, "sites": [["V", "2a", 0, 0, 0], ["Al", "4f", 0.404, 0.404, 0], ["Al", "8i", 0.0721, 0.7362, 0], ["Al", "8i", 0.1304, 0.457, 0], ["Al", "8j", 0.172, 0.172, 0.2504]], "relaxed_in": "r²SCAN", "starting_structure": "a calculated one from the Open Quantum Materials Database"}, "values": {"unscreened_plasma_energy_of_free_electrons_eV": 4.46, "least_unscreened_plasma_energy_over_polarisations_eV": 3.98, "polarisation_of_plasmon_and_onset": "along c", "lowest_plasmon_eV": 16.33, "interband_onset_eV": null, "reflectance_percent": {"450 nm": 81, "550 nm": 78, "633 nm": 78, "650 nm": 77}, "permittivity_at_633_nm": {"ε1": -30, "ε2": 50}, "interband_ε2": {"0.5 eV": 199, "0.75 eV": 133, "1 eV": 107, "1.25 eV": 83, "1.5 eV": 68, "2 eV": 48, "3 eV": 19, "5 eV": 3.3}, "plasmonic_quality_−ε1/ε2_at_633_nm": 0.6, "colour_CIELAB": {"L*": 91, "a*": 0, "b*": -2, "C*": 2}, "sunlight_absorbed_by_an_opaque_piece_percent": 21, "daylight_through_a_10_nm_film_percent": 6, "width_of_hyperbolic_range_eV": 0.0, "absorption_of_a_small_sphere_in_water_um2_per_um3": {"400 to 700 nm": 4.9, "700 to 1350 nm": 1.7}, "mean_interband_ε2_from_800_to_2500_nm": 111}, "ground_state": {"method": "r²SCAN", "program": "dft", "energy_above_hull_meV_per_atom": 93, "magnetic_order": "none"}, "notes_on_the_results": {"notes": ["The free electrons' plasma energy is 4.46 eV (4.0 across c and 5.3 along c). The plasmon is given for light polarised along c, where the crystal conducts best. With the transitions between bands, the lowest plasmon lies at 16.33 eV, where that polarisation's ε₁ rises through zero and ε₂, with the free electrons' part, is 0.06.", "For light polarised along c, the ε₂ of the transitions between bands is already over 1 at 0.3 eV, the lowest energy that is looked at, so no onset is given. A clear window, in which it stays under 1 just above the plasmon, is looked for only where the plasmon lies under 5 eV.", "At 633 nm, depending on the polarisation, it reflects 78% across c and 76% along c, a contrast of 2 points.", "The absorption of a small sphere of it in water has no strong, clear peak between 0.5 and 5 eV, but rises to 31 μm² per μm³ by 5 eV. The sphere's plasmon needs ε₁ near −3.5 and a small ε₂."]}, "run_times": {"this_property": ["r²SCAN single point with independent-particle optics (30 atoms, 160 k-points, 80-point k-mesh for the optics, 212 bands, k·p interpolation between the k-points): 68 s on 16 vCPUs (Intel Xeon)."]}}